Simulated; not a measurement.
{"formula": "CsRb4CuP2", "space_group": "P6_3/mmc", "property": "effective masses", "method": {"name": "r²SCAN+rVV10 without spin–orbit coupling or phonons, as the bare bands' conductivity masses, averaged over each edge's carriers at 300 K", "program": "The DFT code and BoltzTraP2 26.3.1"}, "notes": ["A carrier's mass is the harmonic mean over directions.", "The distance to the next band is the least at one k-point, among the states within 0.1 eV of the edge."], "caution": "Some of these results are doubtful; see the notes after them.", "structure": {"cell": {"a": 5.9, "c": 18.61}, "sites": [["Cs", "2c", "1/3", "2/3", 0.25], ["Rb", "4e", 0, 0, 0.1472], ["Rb", "4f", "1/3", "2/3", 0.0489], ["Cu", "2d", "1/3", "2/3", 0.75], ["P", "4f", "1/3", "2/3", 0.6306]], "relaxed_in": "r²SCAN+rVV10", "starting_structure": "a calculated one, made by putting other elements into a structure from the Materials Project or the Crystallography Open Database and relaxing it with the learned potential PET-OMat"}, "values": {"electron_mass_mₑ": 0.31, "electron_masses_by_direction_mₑ": {"in the ab plane": 0.37, "along c": 0.23}, "electron_density_of_states_mass_mₑ": 0.31, "effective_density_of_conduction_states_at_300_K_per_cm3": 4.3e+18, "conduction_bottom_at": "Γ", "distance_to_the_next_conduction_band_eV": 0.66, "hole_mass_mₑ": 3.0, "hole_masses_by_direction_mₑ": {"in the ab plane": 3.4, "along c": 2.4}, "hole_density_of_states_mass_mₑ": 5.0, "effective_density_of_valence_states_at_300_K_per_cm3": 2.8e+20, "valence_top_at": "M", "distance_to_the_next_valence_band_eV": 0.0}, "ground_state": {"method": "r²SCAN+rVV10", "program": "dft", "energy_above_hull_meV_per_atom": 0, "magnetic_order": "none"}, "notes_on_the_results": {"notes": ["The gap of these bands, 0.41 eV, is well under HSE06's with spin–orbit coupling, 0.87, so a light band's mass is probably too light.", "The remaining notes are on the crystal's structure and ground state.", "In r²SCAN+rVV10, a gap as narrow as this crystal's is often half the real one, or less."], "on_the_method": {"known_error": "These bands' gap is far from HSE06's, which our tests don't cover, and a light band's mass can then be off by a factor of two or more."}}, "run_times": {"this_property": ["r²SCAN+rVV10 single point with band energies, 6 runs (16 atoms, 54 k-points): from 7 s (bands at 10 k-points) to 56 s (bands at 320 k-points) on 16 vCPUs (Intel Xeon), summing to 3.0 min.", "BoltzTraP2, band interpolation and Boltzmann transport (16 atoms, 6 bands, 140 irreducible k-points): 13 s on 4 vCPUs (AMD EPYC).", "Together these used 48 vCPU-minutes."]}}